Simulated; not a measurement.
{"formula": "C17H18N2O", "space_group": "P-1", "property": "Bader charges", "method": {"name": "r²SCAN+rVV10, with Bader's analysis of the density", "program": "our DFT code", "known_error": "In our tests on over 100 crystals, our DFT code's and VASP's mean charges of an element differed by 0.01 e in the median, and by about 0.3 e at most, in perchlorates, where our DFT code's match a calculation with all the electrons."}, "notes": ["Sites are numbered by element in the order of the structure's list, and are given only where an element's atoms differ by 0.05 e or more.", "A Bader charge is not an oxidation state: in a salt it's usually smaller, and in an alloy it also counts how the atoms share the space.", "Our own script averages the atoms' charges, and gives any maximum of the density on a bond between two like atoms of a non-metal or metalloid to those atoms.", "The remaining notes are on the crystal's structure and ground state.", "In a crystal of molecules, the gap in r²SCAN+rVV10 was typically 35 to 45% narrower than by G₀W₀ in our tests."], "values": {"mean_charges_e": {"C": 0.1, "H": 0.08, "O": -1.23, "N": -0.9}, "charges_of_unlike_sites_e": {"C1": -0.04, "C2": -0.05, "C3": -0.04, "C4": -0.07, "C5": -0.03, "C6": -0.03, "C7": 0.37, "C8": -0.04, "C9": 0.93, "C10": -0.04, "C11": -0.04, "C12": 0.36, "C13": 0.47, "C14": -0.02, "C15": -0.02, "C16": -0.02, "C17": -0.02, "H1": 0.04, "H2": 0.06, "H3": 0.03, "H4": 0.02, "H5": 0.04, "H6": 0.05, "H7": 0.06, "H8": 0.05, "H9": 0.05, "H10": 0.05, "H11": 0.08, "H12": 0.04, "H13": 0.05, "H14": 0.04, "H15": 0.06, "H16": 0.05, "H17": 0.06, "H18": 0.52}, "mean_basin_volumes_Å3": {"C": 10.5, "H": 6.2, "O": 17.6, "N": 10.6}}, "structure": {"cell": {"a": 8.938, "b": 9.042, "c": 9.631, "alpha": 75.06, "beta": 63.33, "gamma": 75.24}, "sites": [["C", "2i", -0.0073, 0.338, 0.1729], ["C", "2i", 0.033, 0.0784, 0.3079], ["C", "2i", 0.0598, 0.8062, 0.762], ["C", "2i", 0.0931, 0.2463, 0.7635], ["C", "2i", 0.1357, 0.3664, 0.1773], ["C", "2i", 0.175, 0.1058, 0.3154], ["C", "2i", 0.2265, 0.2509, 0.2514], ["C", "2i", 0.2336, 0.5156, 0.3716], ["C", "2i", 0.2406, 0.1141, 0.7379], ["C", "2i", 0.245, 0.6457, 0.4152], ["C", "2i", 0.2715, 0.0327, 0.8726], ["C", "2i", 0.3805, 0.4156, 0.2946], ["C", "2i", 0.3946, 0.9042, 0.8726], ["C", "2i", 0.402, 0.6792, 0.3834], ["C", "2i", 0.4129, 0.825, 0.0215], ["C", "2i", 0.4521, 0.419, 0.6951], ["C", "2i", 0.4617, 0.5491, 0.7399], ["H", "2i", -0.0199, 0.2033, 0.7831], ["H", "2i", -0.0083, 0.9667, 0.361], ["H", "2i", 0.0782, 0.5703, 0.882], ["H", "2i", 0.0632, 0.2952, 0.8671], ["H", "2i", 0.1207, 0.3357, 0.6588], ["H", "2i", 0.1109, 0.4901, 0.3981], ["H", "2i", 0.1714, 0.8294, 0.7646], ["H", "2i", 0.1292, 0.7199, 0.4774], ["H", "2i", 0.1777, 0.4781, 0.1246], ["H", "2i", 0.1907, 0.0708, 0.9847], ["H", "2i", 0.2451, 0.0164, 0.3727], ["H", "2i", 0.3101, 0.8741, 0.1209], ["H", "2i", 0.3288, 0.3958, 0.7199], ["H", "2i", 0.3475, 0.6261, 0.7986], ["H", "2i", 0.4113, 0.7786, 0.4208], ["H", "2i", 0.4137, 0.7003, 0.0408], ["H", "2i", 0.4671, 0.162, 0.9817], ["H", "2i", 0.4984, 0.1008, 0.3665], ["O", "2i", 0.3252, 0.0791, 0.6033], ["N", "2i", 0.3719, 0.2797, 0.2552], ["N", "2i", 0.4977, 0.1546, 0.2594]], "relaxed_in": "r²SCAN+rVV10", "starting_structure": "a measured one from the Crystallography Open Database"}, "ground_state": {"method": "r²SCAN+rVV10", "program": "our DFT code", "energy_above_hull_meV_per_atom": 187, "magnetic_order": "none"}, "notes_on_the_results": {"notes": ["The remaining notes are on the crystal's structure and ground state.", "Its volume ends 7% smaller than in the measured structure from which it began. The calculation leaves out thermal and zero-point expansion."]}, "run_times": {"this_property": ["Our DFT code, r²SCAN+rVV10 single point with Bader charges (76 atoms, 80 k-points): 89 s on 16 vCPUs (Intel Xeon)."]}}